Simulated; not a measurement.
{"formula": "Nb3Rh", "space_group": "Pm-3n", "property": "lattice thermal conductivity", "of": {"temperature_K": 600}, "method": {"name": "the phonons' Boltzmann equation with three-phonon, four-phonon and isotope scattering but none by electrons, and wave-like tunnelling between branches, on forces from r²SCAN", "program": "The DFT code, phono3py 4.13 and FourPhonon 1.3, with our own scripts for the force constants", "known_error": "In our test on six metals, against the lattice's part in published calculations that have the electrons' scattering, three came within 15% and three were about 2 to 4 times too high, and four carbides and nitrides that we checked for their high values were 4 to 9 times too high."}, "notes": ["The conductivity is a mean over directions, for the perfect lattice as it is at 0 K, whether or not that survives to this temperature.", "The force constants were fitted to the forces in 62 randomly displaced supercells, without the long-range forces of Born charges, which need a gap.", "In r²SCAN the crystal has no gap, or one of under 0.1 eV. Heat that electrons carry, which is most of a good metal's, is left out, and so is their scattering of phonons. In our test, InAs, InSb and black phosphorus, whose calculated gaps are under 0.1 eV, came within 13% of their measured conductivities. Cu, TiC and θ-TaN came within 15% of the lattice's part in published calculations that have that scattering, but W was 4 times as high. Al was about 2 to 3.5 times as high as published even without it.", "The strongest bonds set the cubic forces' share, which says little of a loosely held atom.", "The carriers' medians are weighted by the heat that each mode carries, and that of the free path needn't be the product of the other two. These medians follow whichever modes still carry the heat, so more scattering can raise them.", "Branches are counted from the lowest at each wavevector.", "The phonons' mesh has 1,331 wavevectors, and a listed mode's share of the heat is that of all its equivalent wavevectors together. The modes nearest Γ also stand for the longer waves that the mesh misses, so their shares, and those of the lowest frequencies, depend on the mesh.", "Tunnelling between branches is in the conductivity, and is left out of the shares of the heat and of the medians. Tunnelling isn't calculated again for any figure in grains, with one isotope or without four-phonon scattering.", "The grains' walls are taken to scatter every phonon.", "The heat capacity and the diffusivity too are the vibrations' alone.", "The supercells' electrons are smeared by 0.2 eV, which weakens any anomaly that comes from the Fermi surface.", "Wavevectors q are in the reciprocal axes of the conventional cell."], "caution": "Some of these results are doubtful; see the notes after them.", "structure": {"cell": {"a": 5.149}, "sites": [["Nb", "6c", 0.25, 0, 0.5], ["Rh", "2a", 0, 0, 0]], "relaxed_in": "r²SCAN", "starting_structure": "a measured one from the Crystallography Open Database"}, "values": {"conductivity_W_per_m_K": 17, "isotopically_pure_conductivity_W_per_m_K": 17, "conductivity_in_100_nm_grains_W_per_m_K": 12, "lattice_thermal_diffusivity_mm2_per_s": 7.0, "isochoric_heat_capacity_MJ_per_m3_K": 2.39, "heat_carriers": {"median_free_path_nm": 26, "median_speed_km_per_s": 2.4, "median_lifetime_ps": 12, "percent_of_heat_capacity_that_carries_half_the_heat": 6.6}, "frequency_below_which_heat_is_carried_cm-1": {"50%": 113, "90%": 195}, "percent_of_heat_by_frequency_cm-1": {"0 to 25": 5, "25 to 50": 12, "50 to 75": 10, "75 to 100": 14, "100 to 125": 15, "125 to 150": 12, "150 to 175": 12, "175 to 200": 11, "200 to 225": 3, "over 225": 5}, "percent_of_heat_by_branch": {"1": 17, "2": 14, "3": 18, "4": 4, "5": 3, "6": 3, "7 to 24": 41}, "modes_that_carry_the_most_heat": [{"branch": 3, "at": "q = (1/11, 1/11, 0)", "equivalent_wavevectors": 12, "frequency_cm-1": 49, "speed_km_per_s": 5.7, "lifetime_ps": 38, "percent_of_heat": 3.4}, {"branch": 3, "at": "q = (1/11, 0, 0)", "equivalent_wavevectors": 6, "frequency_cm-1": 37, "speed_km_per_s": 6.3, "lifetime_ps": 36, "percent_of_heat": 2.2}, {"branch": 2, "at": "q = (1/11, 0, 0)", "equivalent_wavevectors": 6, "frequency_cm-1": 17, "speed_km_per_s": 2.8, "lifetime_ps": 150, "percent_of_heat": 1.8}, {"branch": 1, "at": "q = (1/11, 0, 0)", "equivalent_wavevectors": 6, "frequency_cm-1": 17, "speed_km_per_s": 2.8, "lifetime_ps": 150, "percent_of_heat": 1.8}, {"branch": 3, "at": "q = (2/11, 1/11, 1/11)", "equivalent_wavevectors": 24, "frequency_cm-1": 83, "speed_km_per_s": 5.2, "lifetime_ps": 16, "percent_of_heat": 1.8}, {"branch": 1, "at": "q = (1/11, 1/11, 0)", "equivalent_wavevectors": 12, "frequency_cm-1": 23, "speed_km_per_s": 2.8, "lifetime_ps": 83, "percent_of_heat": 1.7}, {"branch": 3, "at": "q = (1/11, 1/11, 1/11)", "equivalent_wavevectors": 8, "frequency_cm-1": 58, "speed_km_per_s": 5.4, "lifetime_ps": 32, "percent_of_heat": 1.5}, {"branch": 3, "at": "q = (2/11, 1/11, 0)", "equivalent_wavevectors": 24, "frequency_cm-1": 78, "speed_km_per_s": 5.6, "lifetime_ps": 12, "percent_of_heat": 1.5}], "heat_capacity_weighted_anharmonic_linewidth_percent_of_frequency": 0.52, "cubic_forces_at_classical_thermal_displacements_percent_of_harmonic": 15, "four_phonon_percent_of_heat_carrying_phonons_scattering": 13, "tunnelling_percent_of_conductivity": 2}, "ground_state": {"method": "r²SCAN", "program": "dft", "energy_above_hull_meV_per_atom": 0, "magnetic_order": "none"}, "notes_on_the_results": {"notes": ["Its phonons live so long that scattering by electrons, which is left out, may well dominate. So the conductivity may be several times too high, and fall too fast with temperature.", "The conductivity would be 18% higher without four-phonon scattering, and 6% lower in the relaxation-time approximation.", "Our own correction for the longest sound waves, which phono3py's mesh samples poorly, gives 5% of the conductivity.", "A separate calculation of its harmonic spectrum, by frozen waves, found no imaginary mode at its own wavevectors."]}, "run_times": {"this_property": ["Drawing of randomly displaced supercells: 1 s on 4 vCPUs (Intel Xeon).", "r²SCAN single point, 66 runs: from 11 s (24 atoms, 48 k-points) to 84 s (24 atoms, 100 k-points) on 16 vCPUs, summing to 37 min.", "phono3py and FourPhonon, phonon Boltzmann transport with three-phonon scattering and randomly sampled four-phonon processes, after a fit of force constants to given forces (8 atoms, 1,331 three-phonon q-points): 83 s on 16 vCPUs (AMD EPYC).", "Together these used 10 vCPU-hours."]}}